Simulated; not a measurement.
{"formula": "Pu2ClF6", "space_group": "Immm", "property": "relaxed structure and formation energy", "method": {"name": "r²SCAN+U (U = 1 eV on Pu)", "program": "dft", "known_error": "On 18 oxides and halides of Np and Pu in our tests, each left out of the fit of its elements' energies, it missed measured formation enthalpies by 0.04 eV per atom on average, but, partly against estimated enthalpies, it put some halides 0.05 to 0.27 too low."}, "notes": ["A learned potential took the relaxation's first steps, and DFT finished it. No distortion of lower symmetry was looked for, except any that an order of spins or orbitals brings, so the crystal may be unstable against one.", "The values with spin–orbit coupling rest on a further run, with no atom moved and the spins started along c. All the others leave it out.", "The hull is built from a list of measured and predicted phases of these elements, in the same method. Most of those were relaxed by a learned potential and then loosely by DFT, which in a few left the potential's cell as it was.", "The energies of the metals with a U, and of O₂, F₂ and Cl₂, each have a shift that is fitted to measured formation enthalpies.", "The density takes Pu's mass number as 244.", "A label such as F1 counts that element's sites, in the structure's order.", "The formation energy is relative to Pu's fitted energy, Cl₂'s fitted energy and F₂'s fitted energy.", "Our list of phases has no other structure of this formula, so none was compared.", "The moments on plutonium are the spins alone, without the orbital moment, which opposes the spin and is usually as large or larger. The real moments on plutonium, and their order, may be quite different, or they may vanish.", "Plutonium has no stable isotope, so this crystal is radioactive.", "The formation energy isn't corrected for spin–orbit coupling.", "r²SCAN+U can choose the wrong magnetic order, or give one to a crystal that really has none."], "caution": "Some of these results are doubtful; see the notes after them.", "structure": {"cell": {"a": 4.11, "b": 7.22, "c": 9.284}, "sites": [["Pu", "4i", 0, 0, 0.2919], ["Cl", "2a", 0, 0, 0], ["F", "4h", 0, 0.1682, 0.5], ["F", "8l", 0, 0.3328, 0.2164]], "relaxed_in": "r²SCAN+U (U = 1 eV on Pu)", "before_relaxation": {"source": "a calculated one from the Alexandria database", "space_group": "Immm", "cell": {"a": 4.111, "b": 7.371, "c": 9.271}, "sites": [["Pu", "4i", 0, 0, 0.2903], ["Cl", "2a", 0, 0, 0], ["F", "4h", 0, 0.1633, 0.5], ["F", "8l", 0, 0.3353, 0.2186]]}}, "values": {"formation_energy_eV_per_atom": -3.757, "energy_above_hull_meV_per_atom": 25, "band_gap_eV": 0.0, "states_at_fermi_level_per_eV_per_atom": 0.67, "unenhanced_sommerfeld_coefficient_mJ_per_K2_per_mol_of_atoms": 1.57, "density_g_per_cm3": 7.68, "volume_Å3_per_atom": 15.31, "magnetic_order": "ferromagnetic", "kind_of_order_is_decided_in_this_method": false, "net_moment_μB_per_formula_unit": 9.0, "band_gap_with_spin_orbit_eV": 0.0, "states_at_fermi_level_with_spin_orbit_per_eV_per_atom": 0.71, "dimensions_of_bonding": 3, "is_polar": false, "nearest_neighbours_Å": {"Pu–F": 2.28, "Pu–Cl": 2.71}, "neighbours": {"Pu": "8 F (2 at 2.28, 4 at 2.38 and 2 at 2.50 Å) and 1 Cl at 2.71 Å", "Cl": "2 Pu at 2.71 Å (180° apart)", "F1": "2 Pu at 2.28 Å (116° apart)", "F2": "3 Pu (2 at 2.38 and 1 at 2.50 Å)"}, "shortest_distances_of_other_pairs_Å": {"Pu–Pu": 3.86}, "lowest_mixture_of_other_formulas": [{"formula": "PuF3", "space_group": "P6_3cm", "share_of_atoms": 0.444, "formation_energy_eV_per_atom": -4.229, "structure_is_by_analogy": true}, {"formula": "PuF4", "space_group": "C2/c", "share_of_atoms": 0.417, "formation_energy_eV_per_atom": -3.89, "structure_is_from": "the Materials Project"}, {"formula": "PuCl4", "space_group": "I4_1/a", "share_of_atoms": 0.139, "formation_energy_eV_per_atom": -2.027, "structure_is_by_analogy": true}], "energy_above_that_mixture_meV_per_atom": 25}, "notes_on_the_results": {"notes": ["The states at the Fermi level are averaged over about 0.1 eV. Its bands overlap so little that this average may be what gives it most of them, so they and the Sommerfeld coefficient are only rough.", "Through its 1 Cl and 8 F, Pu shares edges with 7 Pu, and a corner with 1 Pu.", "The relaxed crystal is itself among the listed phases, one from Alexandria.", "The magnetic order is undecided, since the lowest states are too close to rank with confidence.", "An order of the f orbitals shifts atoms by up to 0.05 Å, which is averaged out in the structure that is given. Before that averaging, Pu has 8 F at 2.28 to 2.53 Å.", "Occupations of the f shells' natural orbitals, out of 1 for each spin, with U = 1 eV on Pu: Pu, majority 0.99 × 4, 0.55, 0.08, 0.06 and minority 0.06, 0.04 × 2, 0.03, 0.02 × 3. These 5f orbitals are found without spin–orbit coupling, which would mix them, so the real states are combinations of them.", "The electrons with a U may settle in several states, and this is the lowest that a search found in this cell. The orbitals with a U have less symmetry than the starting structure, and the atoms were free to follow.", "Any gap is under 0.05 eV, as the valence and conduction bands touch or nearly do.", "The crystal comes out as a metal with its U, which suits insulators: a U favours moments, and an order of charges or orbitals that would open a gap can be missed."]}, "run_times": {"relaxation_and_ground_state": ["The learned potential PET-OMat, first guess at the structure, which DFT may not use (9 atoms): 10 s on 4 vCPUs (AMD EPYC).", "r²SCAN+U single point, 12 runs (spin-polarised): from 25 s (9 atoms, 45 k-points, light settings) to 2.3 min (9 atoms, 144 k-points, light settings) on 4 vCPUs, summing to 13 min.", "r²SCAN+U single point, 6 runs (spin-polarised, light settings): from 15 s (18 atoms, 72 k-points) to 54 s (36 atoms, 36 k-points) on 16 vCPUs, summing to 2.6 min.", "r²SCAN+U search for the lowest filling of the orbitals, 3 runs (9 atoms, 24 k-points, spin-polarised, light settings): 36 s to 2.3 min each on 4 vCPUs (Intel Xeon), summing to 3.6 min.", "r²SCAN+U relaxation, 6 runs (spin-polarised): from 47 s (9 atoms, 288 k-points, 2 steps) to 7.3 min (36 atoms, 180 k-points, 4 steps) on 16 vCPUs (AMD EPYC), summing to 17 min.", "r²SCAN+U single point with band energies, 2 runs (9 atoms, 720 k-points, spin-polarised): 64 s (bands at 26 k-points) and 2.2 min (bands at 244 k-points) on 16 vCPUs.", "r²SCAN+U single point with density of states (9 atoms, 144 k-points, 1,152-point k-mesh for the density of states, spin-polarised): 64 s on 16 vCPUs (Intel Xeon).", "r²SCAN+U+SOC single point with density of states (9 atoms, 144 k-points, 1,152-point k-mesh for the density of states): 2.0 min on 16 vCPUs (AMD EPYC).", "Together these used 8.1 vCPU-hours."]}}